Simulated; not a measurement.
{"material": "amorphous Si₀.₆Ga₀.₄O₁.₈ on Si", "family": "amorphous insulators on silicon, germanium and other cubic channels", "design": {"channel": "Si", "host": "Si", "guest": "Ga", "share": 0.4, "nitrogen": 0}, "what": "one cell of amorphous Si₀.₆Ga₀.₄O₁.₈", "formula": "Ga16O72Si24", "method": "Quenched from the melt with the learned potential PET-MAD, which also gave the vibrations, and relaxed with its cell in r²SCAN (our DFT code). The gap with vibrations is from one snapshot, so its difference from the gap at rest is noisy. A gap is at Γ. It passes over one filled level for every 20 anions, and up to as many empty ones that are spread over fewer than ten atoms. The optical permittivity is from r²SCAN in VASP.", "check_against_measurements": {"summary": "This method failed its check, against internal photoemission from one group on 12 channels and photoemission from seven groups on silicon. Between channels, a change in the insulator's conduction edge over the channel's valence edge was 0.68 eV off (root mean square), where 0.5 was allowed and predicting no change gives 0.70. A change of insulator was 0.69 eV off for electrons, against 0.64, and 0.87 for holes, against 0.92. Without silica, both were about twice as far off as predicting no change. Against internal photoemission, the conduction edges of insulators other than silica lay 0.5 eV too low on silicon, on average, and 0.5 eV too high on germanium. Barriers for holes were 0.7 eV too high on average, and Al₂O₃'s and HfO₂'s on silicon 0.9 to 2.3 eV too high. Nine of the alloy channels weren't compared, SiGe among them. The channel's gap, which the barrier for electrons subtracts, is unchecked, as are the density, the permittivity and the bonds.", "properties": {}}, "caveats": ["By our own rule, a cell is partly crystallised if its cations' strongest Bragg peak is over half a perfect crystal's. Glassy ones have 0.15 to 0.4 of it, and some lie between.", "The hybrid's gaps of these glasses can miss those of real films by about 2 eV either way. Silica's is 9.9 eV against a measured 8.9 (Afanas'ev and Stesmans, 2000)."], "quench_ps": 13.8, "partly_crystallised": false, "density_g_cm3": 3.027, "optical_permittivity_zz": 2.464, "gap_ev": {"r2scan": 3.824, "hse06": 5.028, "dielectric_dependent_pbe0": 7.388, "dielectric_dependent_pbe0_with_vibrations": 7.252}, "cations": {"Ga": {"anions_around": 4.125, "median_bond_angstrom": 1.868}, "Si": {"anions_around": 4.0, "median_bond_angstrom": 1.615}}, "largest_force_left_ev_angstrom": 0.061, "structure_from_learned_potential": {"lattice_angstrom": [[11.747, 0.0, 0.0], [0.0, 11.747, 0.0], [0.0, 0.0, 11.747]], "sites_fractional": [["Ga", 0.1046, 0.2292, 0.3202], ["O", 0.7772, 0.0655, 0.2654], ["Si", 0.3315, 0.4182, 0.0247], ["O", 0.6186, 0.32, 0.6955], ["Si", 0.9009, 0.0486, 0.641], ["Ga", 0.9851, 0.8741, 0.0809], ["Ga", 0.9763, 0.5366, 0.3371], ["O", 0.0734, 0.5361, 0.2191], ["O", 0.6548, 0.4852, 0.3773], ["O", 0.5008, 0.7172, 0.8933], ["O", 0.4582, 0.5904, 0.3766], ["Si", 0.3219, 0.059, 0.2554], ["Si", 0.4632, 0.1909, 0.0847], ["O", 0.8987, 0.58, 0.6542], ["O", 0.8773, 0.5524, 0.8745], ["O", 0.1467, 0.0053, 0.7799], ["O", 0.9048, 0.6896, 0.3419], ["Si", 0.0896, 0.4252, 0.1407], ["O", 0.3372, 0.9426, 0.1802], ["Ga", 0.2533, 0.7992, 0.1781], ["O", 0.2873, 0.6757, 0.2575], ["O", 0.2611, 0.5167, 0.4263], ["Ga", 0.8057, 0.715, 0.2074], ["Si", 0.3552, 0.3864, 0.7764], ["O", 0.3865, 0.162, 0.1922], ["O", 0.9665, 0.0248, 0.1516], ["O", 0.4479, 0.0739, 0.0011], ["O", 0.0512, 0.3112, 0.2074], ["O", 0.403, 0.9203, 0.5578], ["O", 0.8616, 0.4378, 0.3158], ["Si", 0.9183, 0.791, 0.4355], ["Si", 0.3254, 0.6291, 0.3801], ["O", 0.5544, 0.1478, 0.8173], ["O", 0.3063, 0.7355, 0.4663], ["O", 0.8263, 0.9654, 0.7345], ["Si", 0.0123, 0.613, 0.5816], ["Ga", 0.773, 0.0006, 0.8911], ["O", 0.0049, 0.1179, 0.369], ["Si", 0.9257, 0.2037, 0.8323], ["O", 0.5931, 0.8781, 0.6662], ["O", 0.686, 0.3399, 0.964], ["O", 0.1857, 0.0929, 0.2614], ["Si", 0.1479, 0.9871, 0.6445], ["Ga", 0.7488, 0.8398, 0.6685], ["O", 0.9967, 0.7442, 0.5353], ["O", 0.7757, 0.7291, 0.7665], ["Ga", 0.3288, 0.9461, 0.9992], ["Si", 0.1845, 0.5502, 0.757], ["Si", 0.8345, 0.0748, 0.1403], ["Si", 0.5324, 0.9594, 0.5619], ["O", 0.7125, 0.8099, 0.2907], ["Ga", 0.0608, 0.9922, 0.2758], ["O", 0.214, 0.0907, 0.5885], ["O", 0.8898, 0.7605, 0.093], ["Si", 0.6726, 0.8077, 0.4181], ["Si", 0.5718, 0.5661, 0.4467], ["Ga", 0.8617, 0.0578, 0.3913], ["O", 0.3857, 0.7396, 0.6764], ["Si", 0.5179, 0.0331, 0.8831], ["O", 0.6884, 0.3672, 0.191], ["O", 0.7925, 0.9883, 0.0414], ["O", 0.3642, 0.0583, 0.3843], ["O", 0.415, 0.9464, 0.8437], ["O", 0.5495, 0.5036, 0.5691], ["O", 0.3752, 0.2563, 0.7485], ["O", 0.2651, 0.4484, 0.6818], ["O", 0.6236, 0.6924, 0.4738], ["O", 0.3026, 0.7916, 0.0257], ["O", 0.7359, 0.5825, 0.1895], ["O", 0.389, 0.5398, 0.0386], ["O", 0.0275, 0.5241, 0.4809], ["O", 0.8151, 0.0656, 0.5361], ["O", 0.2002, 0.8644, 0.6134], ["O", 0.5419, 0.0921, 0.5856], ["Si", 0.9745, 0.4561, 0.8962], ["O", 0.6007, 0.9199, 0.4491], ["O", 0.9397, 0.1666, 0.7], ["Si", 0.0975, 0.0217, 0.9061], ["Si", 0.3216, 0.8099, 0.5794], ["O", 0.1081, 0.8617, 0.1929], ["O", 0.1267, 0.6226, 0.6566], ["O", 0.6963, 0.5226, 0.7426], ["O", 0.2222, 0.4039, 0.1055], ["O", 0.0155, 0.9156, 0.9363], ["O", 0.5984, 0.1876, 0.1012], ["O", 0.819, 0.2055, 0.0959], ["O", 0.2014, 0.2753, 0.4338], ["O", 0.9488, 0.911, 0.375], ["O", 0.4224, 0.3121, 0.0384], ["O", 0.0172, 0.1378, 0.909], ["Ga", 0.3016, 0.1571, 0.4841], ["Si", 0.586, 0.4602, 0.6939], ["O", 0.793, 0.1578, 0.8559], ["O", 0.0138, 0.9812, 0.604], ["O", 0.9201, 0.3373, 0.848], ["O", 0.6272, 0.9524, 0.8876], ["Ga", 0.6654, 0.2573, 0.8388], ["O", 0.2036, 0.0335, 0.9916], ["Ga", 0.2817, 0.3939, 0.5099], ["Ga", 0.49, 0.2188, 0.6527], ["Si", 0.8127, 0.597, 0.7609], ["Ga", 0.3681, 0.6608, 0.9456], ["O", 0.0112, 0.4404, 0.0261], ["O", 0.3962, 0.2809, 0.5287], ["O", 0.4726, 0.4622, 0.7732], ["O", 0.7918, 0.8203, 0.5053], ["Ga", 0.4806, 0.8077, 0.7762], ["O", 0.0825, 0.4798, 0.8157], ["O", 0.2567, 0.6242, 0.8417], ["Si", 0.7388, 0.4705, 0.267], ["Si", 0.702, 0.2806, 0.0881], ["O", 0.2882, 0.3989, 0.8938]]}, "structure_after_r2scan": {"lattice_angstrom": [[11.895, 0.156, 0.07], [0.156, 11.55, -0.019], [0.07, -0.019, 11.746]], "sites_fractional": [["Ga", 0.104, 0.2319, 0.3207], ["O", 0.7833, 0.0689, 0.2627], ["Si", 0.3296, 0.4162, 0.0249], ["O", 0.6166, 0.3203, 0.6951], ["Si", 0.898, 0.0501, 0.6398], ["Ga", 0.9929, 0.8674, 0.0832], ["Ga", 0.9749, 0.5352, 0.3393], ["O", 0.0766, 0.5362, 0.2254], ["O", 0.6591, 0.4748, 0.3812], ["O", 0.4982, 0.7083, 0.8842], ["O", 0.4618, 0.5798, 0.3746], ["Si", 0.3215, 0.0584, 0.2582], ["Si", 0.4659, 0.1878, 0.0903], ["O", 0.8936, 0.5731, 0.6551], ["O", 0.8742, 0.5522, 0.876], ["O", 0.1481, 0.9978, 0.7763], ["O", 0.9004, 0.6878, 0.3436], ["Si", 0.0895, 0.4264, 0.1414], ["O", 0.3374, 0.9412, 0.1809], ["Ga", 0.2586, 0.7974, 0.1769], ["O", 0.2933, 0.6719, 0.2564], ["O", 0.263, 0.5374, 0.4441], ["Ga", 0.8054, 0.7158, 0.2069], ["Si", 0.3544, 0.387, 0.7753], ["O", 0.3933, 0.1598, 0.201], ["O", 0.9711, 0.0236, 0.15], ["O", 0.4503, 0.0699, 0.0071], ["O", 0.0505, 0.3097, 0.2043], ["O", 0.4023, 0.9392, 0.575], ["O", 0.8639, 0.4371, 0.3111], ["Si", 0.9131, 0.7914, 0.4358], ["Si", 0.3348, 0.6354, 0.3806], ["O", 0.5542, 0.1458, 0.8229], ["O", 0.3337, 0.7564, 0.4527], ["O", 0.8238, 0.966, 0.7321], ["Si", 0.0059, 0.6092, 0.584], ["Ga", 0.7711, 0.9986, 0.891], ["O", 0.0071, 0.1195, 0.3693], ["Si", 0.9223, 0.1995, 0.835], ["O", 0.5928, 0.8792, 0.6654], ["O", 0.6789, 0.3407, 0.9631], ["O", 0.1868, 0.0962, 0.2578], ["Si", 0.1431, 0.9882, 0.6402], ["Ga", 0.7471, 0.8417, 0.6667], ["O", 0.9862, 0.7423, 0.5382], ["O", 0.772, 0.7301, 0.766], ["Ga", 0.3303, 0.9476, 0.9989], ["Si", 0.1792, 0.5514, 0.7586], ["Si", 0.8397, 0.0732, 0.1367], ["Si", 0.5331, 0.9649, 0.5642], ["O", 0.7139, 0.8174, 0.2884], ["Ga", 0.0641, 0.9931, 0.2748], ["O", 0.1989, 0.0997, 0.5864], ["O", 0.8987, 0.7543, 0.0979], ["Si", 0.6703, 0.809, 0.4145], ["Si", 0.5744, 0.5616, 0.4456], ["Ga", 0.8652, 0.0607, 0.3891], ["O", 0.3853, 0.7423, 0.6697], ["Si", 0.5203, 0.0298, 0.8874], ["O", 0.6908, 0.3662, 0.19], ["O", 0.8034, 0.983, 0.0382], ["O", 0.355, 0.054, 0.3892], ["O", 0.419, 0.9455, 0.8461], ["O", 0.5515, 0.5071, 0.5717], ["O", 0.3789, 0.2552, 0.7443], ["O", 0.2621, 0.4488, 0.6832], ["O", 0.6252, 0.6896, 0.4654], ["O", 0.3046, 0.7914, 0.0236], ["O", 0.73, 0.5858, 0.1955], ["O", 0.3849, 0.539, 0.0368], ["O", 0.0258, 0.5187, 0.4828], ["O", 0.8163, 0.0702, 0.5339], ["O", 0.201, 0.8675, 0.597], ["O", 0.5547, 0.0983, 0.583], ["Si", 0.9742, 0.4567, 0.8999], ["O", 0.5901, 0.9183, 0.4469], ["O", 0.9351, 0.1686, 0.7006], ["Si", 0.1018, 0.013, 0.9046], ["Si", 0.3281, 0.8212, 0.5739], ["O", 0.1132, 0.8583, 0.1964], ["O", 0.1167, 0.6226, 0.6599], ["O", 0.6934, 0.5217, 0.7472], ["O", 0.2204, 0.4027, 0.1046], ["O", 0.0362, 0.8984, 0.9402], ["O", 0.6, 0.1853, 0.1025], ["O", 0.8187, 0.2042, 0.0885], ["O", 0.1993, 0.2847, 0.4308], ["O", 0.9476, 0.9104, 0.3745], ["O", 0.4212, 0.3091, 0.0423], ["O", 0.009, 0.1226, 0.9078], ["Ga", 0.2938, 0.1603, 0.4865], ["Si", 0.5843, 0.4631, 0.6968], ["O", 0.7902, 0.1575, 0.8564], ["O", 0.0106, 0.9789, 0.6046], ["O", 0.9238, 0.3343, 0.8576], ["O", 0.6298, 0.9469, 0.8938], ["Ga", 0.6605, 0.2557, 0.8384], ["O", 0.2069, 0.0386, 0.9856], ["Ga", 0.2774, 0.4013, 0.5101], ["Ga", 0.4911, 0.2254, 0.6432], ["Si", 0.8087, 0.5949, 0.7629], ["Ga", 0.3662, 0.6589, 0.9401], ["O", 0.0104, 0.4488, 0.0301], ["O", 0.391, 0.2834, 0.525], ["O", 0.4683, 0.4647, 0.7722], ["O", 0.7856, 0.8229, 0.5032], ["Ga", 0.4787, 0.8058, 0.7714], ["O", 0.0819, 0.4787, 0.82], ["O", 0.2527, 0.6263, 0.8396], ["Si", 0.7401, 0.4686, 0.2674], ["Si", 0.7003, 0.2794, 0.0855], ["O", 0.2893, 0.3954, 0.8942]]}, "run_times": ["r²SCAN and HSE06 on the channel's crystal in our DFT code (8 atoms): 26 s on 16 vCPUs (Intel Xeon).", "melt, quench and vibrations of the glass with PET-MAD, 6 runs (112 atoms): 2,393 to 4,398 s each on 4 vCPUs (AMD EPYC).", "r²SCAN relaxation of the glass in our DFT code, 6 runs (112 atoms): 117 to 2,294 s each on 16 vCPUs (AMD EPYC, Intel Xeon).", "levels of the glass in our DFT code, once with HSE06 and twice with dielectric-dependent PBE0, 6 runs (112 atoms): 257 to 358 s each on 16 vCPUs (AMD EPYC).", "melt and quench of the insulator on the channel with PET-MAD, 10 runs (230 atoms): 650 to 1,259 s each on 16 vCPUs (AMD EPYC, Intel Xeon).", "r²SCAN relaxation of the stack in our DFT code, 10 runs (230 atoms): 175 to 527 s each on 16 vCPUs (AMD EPYC, Intel Xeon)."]}